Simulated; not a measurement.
{"formula": "Ba2Rh4Ge5", "space_group": "Cmcm", "property": "electric field gradients and quadrupole couplings", "method": {"name": "r²SCAN", "program": "dft", "known_error": "In our tests on 74 crystals, 83 quadrupole couplings of various elements lay typically 10% from the measured ones, and within 25% four times in five, though small ones can be far off."}, "notes": ["The gradients are for atoms at rest. Vzz is the tensor's principal value of largest size. A coupling is the size of eQVzz/h, for the isotope's tabulated quadrupole moment Q (Stone, IAEA, INDC(NDS)-0833, 2021). A site's number counts its element's sites in the structure's order."], "caution": "Some of these results are doubtful; see the notes after them.", "values": {"sites": {"Ba": {"Vzz_1e21_V_per_m2": 14.9, "asymmetry": 0.22, "Vzz_axis": "at 44° to its shortest bond (to Ge)", "isotope": "137Ba", "quadrupole_coupling_size_MHz": 84.8, "highest_NQR_line_MHz": 42.7}, "Rh1": {"Vzz_1e21_V_per_m2": -6.21, "asymmetry": 0.68}, "Rh2": {"Vzz_1e21_V_per_m2": -6.82, "asymmetry": 0.65}, "Ge1": {"Vzz_1e21_V_per_m2": -8.36, "asymmetry": 0.87, "isotope": "73Ge", "quadrupole_coupling_size_MHz": 39.6, "highest_NQR_line_MHz": 6.18}, "Ge2": {"Vzz_1e21_V_per_m2": -17.4, "asymmetry": 0.71, "isotope": "73Ge", "quadrupole_coupling_size_MHz": 82.6, "highest_NQR_line_MHz": 13.2}, "Ge3": {"Vzz_1e21_V_per_m2": -17.0, "asymmetry": 0.63, "isotope": "73Ge", "quadrupole_coupling_size_MHz": 80.4, "highest_NQR_line_MHz": 13.0}}}, "structure": {"cell": {"a": 11.333, "b": 6.807, "c": 11.584}, "sites": [["Ba", "8e", 0.2006, 0, 0], ["Rh", "8f", 0, 0.3074, 0.1351], ["Rh", "8g", 0.1217, 0.6471, 0.25], ["Ge", "4c", 0, 0.9752, 0.25], ["Ge", "8f", 0, 0.3418, 0.573], ["Ge", "8g", 0.1897, 0.3015, 0.25]], "relaxed_in": "r²SCAN", "starting_structure": "a guess, made by putting other elements into another crystal's structure, and relaxing or resizing it with learned potentials"}, "ground_state": {"method": "r²SCAN", "program": "dft", "energy_above_hull_meV_per_atom": 38, "magnetic_order": "none"}, "notes_on_the_results": {"notes": ["At Rh1, Rh2, Ge1, Ge2 and Ge3, a coarser mesh of k-points may change the gradient by up to a quarter, or by 0.04 × 10²¹ V/m² where it is small.", "Where the asymmetry is near 1, Vzz's sign and axis say little."]}, "run_times": {"this_property": ["r²SCAN single point with electric field gradients, 2 runs (22 atoms): 36 s (180 k-points) and 77 s (500 k-points) on 16 vCPUs (Intel Xeon)."]}}